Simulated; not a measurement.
{"formula": "Na3Pa3UN8", "space_group": "R-3m", "property": "effective masses", "method": {"name": "r²SCAN without spin–orbit coupling or phonons, as the bare bands' conductivity masses, averaged over each edge's carriers at 300 K", "program": "The DFT code and BoltzTraP2 26.3.1"}, "notes": ["A carrier's mass is the harmonic mean over directions.", "The distance to the next band is the least at one k-point, among the states within 0.1 eV of the edge.", "A density-of-states mass gives the effective density of states at 300 K, and can lie under the conductivity mass where a band isn't parabolic.", "In reality an actinide's 5f bands are much changed by spin–orbit coupling and by correlation, which are left out, so the figures for any edge that is made of them are only a rough guide.", "Coordinates of k are in the reciprocal axes of the conventional cell.", "The remaining notes are on the crystal's structure and ground state.", "Few compounds of Pa have been made, so a missing competing phase is likelier than usual.", "One of its competing phases is an azide, and r²SCAN makes azides too stable beside N₂. So an azide can seem stable though the real one would release energy by giving off N₂.", "In our tests against measurement, r²SCAN bound U₂N₃ too strongly, by 0.12 to 0.15 eV per atom, though it had UN's formation energy right.", "The gap in r²SCAN is typically 20 to 30% too narrow, by our tests.", "With spin–orbit coupling a gap in r²SCAN is usually too narrow, so it needn't be nearer the real one than the gap without."], "caution": "Some of these results are doubtful; see the notes after them.", "values": {"electron_mass_mₑ": 11, "electron_masses_by_direction_mₑ": {"in the ab plane": 18, "along c": 6.5}, "electron_density_of_states_mass_mₑ": 8.9, "effective_density_of_conduction_states_at_300_K_per_cm3": 6.7e+20, "conduction_bottom_at": "zone-boundary point k = (0, 0, 1.5)", "distance_to_the_next_conduction_band_eV": 0.31, "hole_mass_mₑ": 1.4, "hole_masses_by_direction_mₑ": {"in the ab plane": 1.0, "along c": 8.5}, "hole_density_of_states_mass_mₑ": 2.8, "effective_density_of_valence_states_at_300_K_per_cm3": 1.2e+20, "valence_top_at": "zone-boundary point k = (0, 0, 1.5)", "distance_to_the_next_valence_band_eV": 0.0}, "structure": {"cell": {"a": 7.101, "c": 16.847}, "sites": [["Na", "9d", 0.5, 0, 0.5], ["Pa", "9e", 0.5, 0, 0], ["U", "3a", 0, 0, 0], ["N", "6c", 0, 0, 0.2718], ["N", "18h", 0.1598, 0.8402, 0.0577]], "relaxed_in": "r²SCAN", "starting_structure": "a calculated one from the Alexandria database"}, "ground_state": {"method": "r²SCAN", "program": "dft", "energy_above_hull_meV_per_atom": 60, "magnetic_order": "none"}, "notes_on_the_results": {"on_the_method": {"known_error": "We have no test on bands as narrow as its electrons', whose masses depend strongly on the functional, and whose real carriers often hop as small polarons."}}, "run_times": {"this_property": ["r²SCAN single point with band energies, 2 runs (15 atoms, 50 k-points): 15 s (bands at 32 k-points) and 17 s (bands at 55 k-points) on 4 vCPUs (Intel Xeon).", "r²SCAN single point with band energies, 4 runs (15 atoms, 50 k-points): from 6 s (bands at 145 k-points) to 28 s (bands at 320 k-points) on 16 vCPUs, summing to 81 s.", "BoltzTraP2, band interpolation and Boltzmann transport (15 atoms, 7 bands, 369 irreducible k-points): 13 s on 4 vCPUs (Intel Xeon).", "Together these used 25 vCPU-minutes."]}}